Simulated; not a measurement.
{"formula": "Rb2CdGeTe4", "space_group": "I-42m", "property": "electric field gradients and quadrupole couplings", "method": {"name": "r²SCAN+rVV10", "program": "dft", "known_error": "In our tests on 74 crystals, 83 quadrupole couplings of various elements lay typically 10% from the measured ones, and within 25% four times in five, though small ones can be far off."}, "notes": ["The gradients are for atoms at rest. Vzz is the tensor's principal value of largest size. A coupling is the size of eQVzz/h, for the isotope's tabulated quadrupole moment Q (Stone, IAEA, INDC(NDS)-0833, 2021).", "Spin–orbit coupling is left out, which can move the gradients at and beside Te. In our tests it moved some heavy elements' by next to nothing, and Bi's in Bi₂Se₃ by over half.", "The remaining notes are on the crystal's structure and ground state.", "Without spin–orbit coupling, a narrow gap in r²SCAN+rVV10 of a compound of Sb, Te, Hg or Tl can be too wide as well as too narrow.", "With spin–orbit coupling a gap in r²SCAN+rVV10 is usually too narrow, so it needn't be nearer the real one than the gap without."], "structure": {"cell": {"a": 8.752, "c": 7.271}, "sites": [["Rb", "4c", 0, 0.5, 0], ["Cd", "2a", 0, 0, 0], ["Ge", "2b", 0, 0, 0.5], ["Te", "8i", 0.1655, 0.1655, 0.2755]], "relaxed_in": "r²SCAN+rVV10", "starting_structure": "a calculated one, made by putting other elements into a structure from the Materials Project or the Crystallography Open Database and relaxing it with the learned potential PET-OMat"}, "values": {"sites": {"Rb": {"Vzz_1e21_V_per_m2": 4.73, "asymmetry": 0.46, "Vzz_axis": "along c (towards a neighbouring Rb)", "isotope": "87Rb", "quadrupole_coupling_size_MHz": 15.3, "highest_NQR_line_MHz": 7.91}, "Cd": {"Vzz_1e21_V_per_m2": -3.88, "asymmetry": 0.0}, "Ge": {"Vzz_1e21_V_per_m2": -0.82, "asymmetry": 0.0, "isotope": "73Ge", "quadrupole_coupling_size_MHz": 3.89, "highest_NQR_line_MHz": 0.649}, "Te": {"Vzz_1e21_V_per_m2": 51.8, "asymmetry": 0.61}}}, "ground_state": {"method": "r²SCAN+rVV10", "program": "dft", "energy_above_hull_meV_per_atom": 0, "magnetic_order": "none"}, "run_times": {"this_property": ["r²SCAN+rVV10 single point with electric field gradients (8 atoms, 144 k-points): 44 s on 4 vCPUs (Intel Xeon)."]}}